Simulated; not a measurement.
{"formula": "Y4Pd2O", "space_group": "I4/mmm", "property": "relaxed structure and formation energy", "method": {"name": "r²SCAN", "program": "dft", "known_error": "On alloys and other crystals with few anions or none in our tests, it missed measured formation enthalpies by 0.05 eV per atom and volumes by 1.5% on average. Its competing phases and elements may have used any of our builds. Put on one zero, their energies agreed within 0.13 meV per atom in nine of ten, but about one magnetic run in fifty ended in another state."}, "notes": ["A learned potential took the relaxation's first steps, and DFT finished it. No distortion of lower symmetry was looked for, except any that an order of spins or orbitals brings, so the crystal may be unstable against one.", "In our tests the cohesive energies of 22 transition metals missed by 0.4 eV per atom on average, and a compound carries its elements' errors in proportion.", "The states at the Fermi level are averaged over about 0.1 eV.", "A label such as Y1 counts that element's sites, in the structure's order.", "The formation energy is relative to hcp Y (ferromagnetic in r²SCAN, unlike the real metal; the moments lower that metal by about 40 meV per Y atom), fcc Pd (ferromagnetic in r²SCAN, unlike the real metal; the moments lower that metal by about 10 meV per Pd atom) and O₂ molecules."], "caution": "Some of these results are doubtful; see the notes after them.", "structure": {"cell": {"a": 4.66, "c": 14.262}, "sites": [["Y", "4c", 0, 0.5, 0], ["Y", "4e", 0, 0, 0.1836], ["Pd", "4e", 0, 0, 0.3731], ["O", "2a", 0, 0, 0]], "relaxed_in": "r²SCAN", "before_relaxation": {"source": "a calculated one from the Alexandria database", "space_group": "I4/mmm", "cell": {"a": 4.653, "c": 14.543}, "sites": [["Y", "4c", 0, 0.5, 0], ["Y", "4e", 0, 0, 0.1831], ["Pd", "4e", 0, 0, 0.3716], ["O", "2a", 0, 0, 0]]}}, "values": {"formation_energy_eV_per_atom": -1.361, "energy_above_hull_meV_per_atom": 95, "cohesive_energy_eV_per_atom": 5.29, "band_gap_eV": 0.0, "states_at_fermi_level_per_eV_per_atom": 0.47, "unenhanced_sommerfeld_coefficient_mJ_per_K2_per_mol_of_atoms": 1.12, "density_g_per_cm3": 6.27, "volume_Å3_per_atom": 22.12, "magnetic_order": "antiferromagnetic", "kind_of_order_is_decided_in_this_method": true, "net_moment_μB_per_formula_unit": 0.0, "dimensions_of_bonding": 3, "is_polar": false, "nearest_neighbours_Å": {"Y–O": 2.33, "Y–Pd": 2.7}, "neighbours": {"Y1": "2 O at 2.33 Å (180° apart), 4 Pd at 2.95 Å and 8 Y (4 at 3.30 and 4 at 3.50 Å)", "Y2": "1 O at 2.62 Å, 5 Pd (1 at 2.70 and 4 at 3.39 Å) and 4 Y at 3.50 Å", "Pd": "9 Y (1 at 2.70, 4 at 2.95 and 4 at 3.39 Å)", "O": "6 Y (4 at 2.33 and 2 at 2.62 Å) [OY₆ octahedron, uneven bonds]"}, "shortest_distances_of_other_pairs_Å": {"Pd–Pd": 3.62}, "lowest_mixture_of_other_formulas": [{"formula": "YPd", "space_group": "Cmcm", "share_of_atoms": 0.381, "formation_energy_eV_per_atom": -0.921, "structure_is_from": "the Materials Project"}, {"formula": "Y3Pd", "space_group": "Pnma", "share_of_atoms": 0.381, "formation_energy_eV_per_atom": -0.481, "structure_is_from": "the Materials Project"}, {"formula": "Y2O3", "space_group": "Ia-3", "share_of_atoms": 0.238, "formation_energy_eV_per_atom": -3.871, "structure_is_from": "the Materials Project"}], "energy_above_that_mixture_meV_per_atom": 95}, "notes_on_the_results": {"notes": ["The hull is built from a list of measured and predicted phases of these elements, in the same method. Most of those were relaxed by a learned potential and then loosely by DFT, which in a few left the potential's cell as it was. Unlike the crystal, the competing phases and elements weren't searched for opposed orders of spins that no one atom holds, which could lower some of them.", "Another structure of this formula, one from Alexandria in space group P2_1/m, lies 40 meV per atom below the crystal. That structure has a formation energy of −1.401 eV per atom and 23.6 Å³ per atom, and is listed with 14 atoms in its primitive cell. On its own mesh of k-points, that structure's gap is zero in r²SCAN.", "Each spin is spread over several atoms or lies between them. The spin density's absolute value adds up to 1.43 μB per formula unit, and the moments within atomic spheres, without their signs, to 0.23. The state that counts as parallel spins has a net moment of 0.86 μB per formula unit. DFT often gives a metal weak moments that the real one lacks, so this one's may not be real."]}, "run_times": {"relaxation_and_ground_state": ["The learned potential PET-MAD, first guess at the structure, which DFT may not use (7 atoms): 13 s on 4 vCPUs (Intel Xeon).", "r²SCAN single point, 10 runs (7 atoms): from 8 s (243 k-points, light settings) to 42 s (243 k-points, spin-polarised, light settings) on 4 vCPUs (Intel Xeon), summing to 3.7 min.", "r²SCAN single point (14 atoms, 128 k-points, spin-polarised, light settings): 14 s on 16 vCPUs (Intel Xeon).", "r²SCAN relaxation, 2 runs (7 atoms, 243 k-points, spin-polarised, 7 steps): 18 to 35 s each on 16 vCPUs (Intel Xeon).", "r²SCAN single point, 15 runs (spin-polarised): from 11 s (7 atoms, 128 k-points, light settings) to 3.8 min (14 atoms, 288 k-points) on 4 vCPUs (Intel Xeon), summing to 12 min.", "r²SCAN relaxation (14 atoms, 288 k-points, spin-polarised, 5 steps): 2.6 min on 4 vCPUs (Intel Xeon).", "r²SCAN single point with band energies (14 atoms, 288 k-points, bands at 147 k-points, spin-polarised): 3.9 min on 4 vCPUs (Intel Xeon).", "Together these used 1.8 vCPU-hours."]}}